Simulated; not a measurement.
{"material": "amorphous SiO₂/largely crystalline HfO₂ with an oxide layer of 50% In and 50% Sn", "family": "dipole layers between amorphous silica and largely crystalline hafnia", "design": {"dopant": "Sn", "codopant": "In", "share": 50}, "added_cations_1e14_per_cm2": {"In": 3.63, "Sn": 3.63}, "method": "Learned potentials made this structure. NEP89 quenched the two films, and PET-MAD relaxed them, and then, with every mass set to 25 u, melted the middle of the stack at 5000 K, held it at 3200 K for 4.5 ps, cooled it to 1400 K in 9 ps and then to 100 K, and relaxed it. r²SCAN at 500 eV (PAW, Γ point, dipole correction) then relaxed it for up to 12 steps, towards 0.12 eV/Å. Atoms tagged 0 stayed where the potentials put them, and those tagged 2 moved as one body. The undoped stacks' and crystalline oxides' values were calculated beforehand in the DFT code, with the same PAW files. A threshold shift is the vacuum step of a blank, which is the same stack with a layer of HfO₂, less this stack's.", "check_against_measurements": "This method missed its check: for six elements, differences between mean shifts were 0.32 V off, where 0.25 was allowed and predicting no change gives 0.44. That supports a large change's direction, and not its size. The other quantities are unchecked. No measured shift was compared for In. No measured shift was compared for Sn.", "limits": "There is no silicon channel, gate metal or fixed charge, and the layer was put at the interface by hand. The potentials have no explicit long-range electrostatics. PET-MAD's energies favour large dipoles more than r²SCAN's do, so it probably exaggerates differences between layers. The slab's free faces can set its gap. The melt's height is fixed by an assumed volume for each oxide, which the added thickness mostly repeats.", "note": "This is one small glass. Its step scatters from glass to glass by 0.6 to 1.2 V, depending on the layer, so only the mean of many is a prediction. A state's shares are as the DFT code divides it among the atoms, and another division would give other shares.", "zero_of_the_shifts": "The blank only adds HfO₂ to HfO₂, which should shift nothing, yet its vacuum step lies 0.26 ± 0.05 V from that of the stack with no layer, for an unknown cause. So the zero of these shifts is unsure by about that much, and those from the blank were mostly more negative than the measured ones. This layer's mean shift is negative from the blank and positive from the stack with no layer, so the calculation doesn't show which way it moves a threshold.", "threshold_shift_of_all_cells_V": {"mean": -0.106, "standard_error": 0.069, "cells": 125, "mean_from_the_stack_with_no_layer": 0.149}, "r2SCAN": {"vacuum_step_hafnia_less_silica_eV": -1.856, "slab_gap_eV": 2.893, "highest_filled_state_shares": {"O": 0.95, "Si": 0.03, "Hf": 0.0, "In": 0.01, "Sn": 0.0}, "lowest_empty_state_shares": {"O": 0.58, "Si": 0.03, "Hf": 0.04, "In": 0.09, "Sn": 0.27}, "threshold_shift_V": 0.438, "largest_force_left_eV_per_angstrom": 0.108, "dopants": {"In": {"effective_coordination_number": 4.67, "oxygen_bond_angstrom": 2.112, "share_of_its_oxygens_on_Si": 0.56, "share_of_its_oxygens_on_Hf": 0.31}, "Sn": {"effective_coordination_number": 5.2, "oxygen_bond_angstrom": 2.048, "share_of_its_oxygens_on_Si": 0.17, "share_of_its_oxygens_on_Hf": 0.67}}, "Si_O_Si_bridges": 39, "oxygens_on_one_Si": 18, "O_O_bonds": 0}, "structure_from_the_learned_potentials": {"cell_angstrom": [10.5, 10.5, 29.0], "elements": "O O O O O O Si O O O O O Si Si O O Si O O Si O O Si Si O O O Si O Si Si O O O O O Si O O O Si O O Si Si Si O Si Si Si Si Si O O Si Si O O O O O Si O O Si O O O O O O O Hf O Hf Hf O Hf Hf Hf O Hf O O O O O O O Hf Hf O Hf Hf O O O O Hf O O O Hf O O O O Hf O O O O O Hf O O O Hf Hf Hf O Hf O O O Hf Hf O O O O O O O O O O Hf Hf O O O Hf O O O O In Sn O O In O Sn O O O Sn O In O Sn O O O In", "tags": "1101110100001111010000111111010101100110101000101111100111111001100000012111212122221221212121112122112121121112211121111222212211221222212111221111111111111111111111", "positions_angstrom": [[6.288, 3.848, 11.08], [1.659, 0.802, 12.212], [5.738, 10.232, 6.253], [3.197, 8.092, 14.974], [6.185, 8.032, 13.88], [5.014, 2.059, 9.77], [6.43, 6.566, 7.481], [2.048, 8.616, 11.582], [1.25, 0.537, 7.366], [0.655, 1.933, 5.246], [3.642, 8.702, 6.691], [6.142, 5.999, 9.003], [2.872, 4.866, 11.956], [4.874, 6.461, 10.026], [10.041, 1.379, 9.071], [3.696, 9.962, 13.168], [0.728, 7.141, 7.882], [2.293, 1.908, 9.364], [9.621, 7.134, 5.336], [8.644, 1.46, 8.22], [10.139, 5.967, 7.64], [3.02, 0.403, 5.573], [6.173, 6.821, 12.829], [8.212, 2.033, 12.411], [7.751, 6.4, 12.511], [7.15, 1.422, 11.329], [10.164, 7.037, 11.601], [9.079, 7.244, 12.851], [0.461, 9.756, 5.14], [3.59, 9.609, 14.732], [0.999, 1.764, 8.403], [3.742, 5.445, 10.697], [2.16, 6.698, 7.23], [0.919, 7.557, 9.444], [1.358, 4.344, 11.656], [4.944, 6.432, 6.767], [1.363, 0.512, 5.75], [7.58, 2.464, 8.993], [9.239, 0.882, 12.854], [7.773, 0.113, 7.994], [3.74, 1.127, 9.498], [8.379, 9.39, 5.824], [1.786, 5.984, 16.299], [7.14, 9.61, 6.881], [4.124, 10.233, 6.631], [3.674, 7.267, 7.402], [2.104, 2.81, 15.415], [10.28, 2.947, 6.23], [0.636, 8.18, 10.893], [0.762, 10.16, 15.448], [9.865, 9.936, 12.723], [6.516, 2.497, 10.23], [5.572, 1.75, 16.868], [0.056, 8.493, 7.287], [9.87, 8.713, 5.834], [2.7, 10.103, 11.901], [8.885, 3.365, 11.878], [10.269, 9.542, 11.184], [0.024, 3.259, 14.14], [0.452, 9.689, 13.916], [10.376, 0.986, 15.855], [9.252, 5.818, 6.283], [8.962, 2.128, 6.769], [5.525, 7.16, 11.352], [1.802, 0.142, 19.125], [9.746, 4.379, 5.64], [3.961, 7.389, 8.997], [6.796, 8.162, 7.544], [7.65, 5.815, 6.689], [4.055, 0.388, 8.124], [0.745, 3.134, 7.546], [2.382, 10.489, 15.451], [5.277, 6.6, 22.329], [1.625, 4.029, 20.032], [5.227, 0.375, 18.479], [5.25, 5.823, 17.992], [5.276, 2.716, 23.803], [6.943, 8.25, 19.595], [3.526, 4.012, 23.433], [7.334, 2.623, 19.604], [1.777, 2.717, 23.805], [7.028, 9.264, 23.43], [0.027, 0.234, 22.044], [7.026, 2.763, 21.848], [4.292, 4.632, 16.402], [5.279, 7.969, 23.8], [5.276, 10.409, 23.855], [0.948, 3.703, 17.812], [3.524, 2.762, 21.848], [1.901, 5.543, 18.455], [3.526, 9.263, 23.43], [8.917, 9.219, 18.97], [7.024, 4.013, 23.433], [0.063, 2.726, 19.507], [6.137, 9.113, 17.805], [5.303, 1.887, 20.052], [3.526, 0.235, 22.041], [8.957, 1.597, 20.276], [8.774, 6.599, 22.331], [0.03, 8.013, 21.844], [3.227, 10.028, 18.546], [0.497, 0.732, 18.393], [0.027, 9.26, 23.432], [1.931, 1.418, 20.197], [3.528, 5.485, 22.043], [3.434, 7.021, 18.175], [5.259, 9.492, 20.073], [1.776, 6.599, 22.328], [1.457, 9.281, 19.93], [9.933, 6.388, 13.951], [7.14, 6.757, 18.184], [8.777, 7.968, 23.802], [8.776, 10.41, 23.86], [9.028, 0.289, 17.52], [0.233, 9.053, 16.513], [10.416, 6.503, 18.285], [0.027, 2.76, 21.85], [6.65, 8.321, 15.853], [10.337, 7.958, 19.732], [3.385, 3.004, 19.81], [9.338, 4.849, 16.405], [5.278, 1.35, 22.33], [3.528, 8.012, 21.846], [1.776, 5.158, 23.856], [5.276, 5.159, 23.857], [3.523, 6.182, 15.141], [1.776, 1.349, 22.332], [8.778, 2.718, 23.805], [7.233, 0.875, 18.576], [5.295, 6.842, 16.226], [8.773, 5.159, 23.859], [7.025, 5.485, 22.043], [1.774, 6.812, 20.144], [7.03, 8.014, 21.845], [1.776, 7.967, 23.799], [7.029, 0.237, 22.042], [1.777, 10.408, 23.858], [3.538, 8.247, 19.742], [0.025, 4.013, 23.434], [6.699, 4.244, 18.444], [5.285, 6.916, 20.019], [8.663, 6.958, 20.261], [8.778, 1.35, 22.333], [0.024, 5.485, 22.045], [5.051, 9.992, 15.381], [9.174, 2.338, 17.681], [3.613, 10.5, 10.636], [10.142, 4.698, 12.693], [0.026, 3.105, 16.137], [8.755, 8.79, 13.102], [9.024, 4.085, 19.683], [10.342, 6.916, 15.998], [3.829, 4.682, 18.958], [3.859, 2.709, 16.285], [5.429, 5.569, 13.596], [8.381, 7.572, 15.982], [4.764, 2.257, 14.471], [6.323, 1.104, 15.122], [2.788, 5.747, 13.327], [1.862, 2.467, 13.332], [3.43, 1.955, 18.107], [8.552, 5.326, 18.197], [3.53, 3.413, 12.398], [7.276, 2.333, 13.781], [7.724, 10.406, 15.893], [5.551, 3.594, 12.968]]}, "structure_after_r2SCAN": {"cell_angstrom": [10.5, 10.5, 29.0], "elements": "O O O O O O Si O O O O O Si Si O O Si O O Si O O Si Si O O O Si O Si Si O O O O O Si O O O Si O O Si Si Si O Si Si Si Si Si O O Si Si O O O O O Si O O Si O O O O O O O Hf O Hf Hf O Hf Hf Hf O Hf O O O O O O O Hf Hf O Hf Hf O O O O Hf O O O Hf O O O O Hf O O O O O Hf O O O Hf Hf Hf O Hf O O O Hf Hf O O O O O O O O O O Hf Hf O O O Hf O O O O In Sn O O In O Sn O O O Sn O In O Sn O O O In", "tags": "1101110100001111010000111111010101100110101000101111100111111001100000012111212122221221212121112122112121121112211121111222212211221222212111221111111111111111111111", "positions_angstrom": [[6.406, 3.825, 11.057], [1.804, 0.627, 12.236], [5.738, 10.232, 6.253], [3.488, 7.938, 14.925], [6.335, 7.961, 13.729], [5.03, 2.077, 9.765], [6.43, 6.566, 7.481], [2.212, 8.502, 11.541], [1.25, 0.537, 7.366], [0.655, 1.933, 5.246], [3.642, 8.702, 6.691], [6.142, 5.999, 9.003], [3.001, 4.758, 11.868], [4.88, 6.444, 9.986], [10.042, 1.375, 9.069], [3.934, 9.794, 13.086], [0.728, 7.141, 7.882], [2.295, 1.877, 9.378], [9.621, 7.134, 5.336], [8.644, 1.46, 8.22], [10.139, 5.967, 7.64], [3.02, 0.403, 5.573], [6.287, 6.739, 12.697], [8.347, 1.903, 12.302], [7.846, 6.309, 12.34], [7.178, 1.356, 11.294], [10.324, 6.94, 11.535], [9.195, 7.097, 12.74], [0.461, 9.756, 5.14], [3.842, 9.457, 14.653], [0.999, 1.764, 8.403], [3.807, 5.359, 10.592], [2.16, 6.698, 7.23], [1.025, 7.521, 9.41], [1.505, 4.178, 11.575], [4.944, 6.432, 6.767], [1.363, 0.512, 5.75], [7.592, 2.469, 8.971], [9.327, 0.718, 12.768], [7.773, 0.113, 7.994], [3.762, 1.128, 9.494], [8.379, 9.39, 5.824], [2.04, 5.755, 16.1], [7.14, 9.61, 6.881], [4.124, 10.233, 6.631], [3.674, 7.267, 7.402], [2.32, 2.631, 15.252], [10.28, 2.947, 6.23], [0.79, 8.1, 10.866], [0.989, 9.97, 15.296], [9.996, 9.791, 12.648], [6.548, 2.466, 10.211], [5.911, 1.671, 16.719], [0.056, 8.493, 7.287], [9.87, 8.713, 5.834], [2.876, 9.977, 11.872], [9.058, 3.172, 11.675], [10.42, 9.456, 11.108], [0.183, 3.114, 13.994], [0.599, 9.459, 13.804], [10.607, 0.803, 15.662], [9.252, 5.818, 6.283], [8.962, 2.128, 6.769], [5.534, 7.13, 11.306], [2.174, -0.125, 18.824], [9.746, 4.379, 5.64], [3.961, 7.389, 8.997], [6.796, 8.162, 7.544], [7.65, 5.815, 6.689], [4.055, 0.388, 8.124], [0.745, 3.134, 7.546], [2.593, 10.309, 15.319], [5.665, 6.265, 22.055], [2.021, 3.728, 19.804], [5.559, 0.096, 18.195], [5.616, 5.552, 17.754], [5.664, 2.381, 23.528], [7.303, 7.998, 19.354], [3.914, 3.677, 23.158], [7.717, 2.31, 19.303], [2.165, 2.381, 23.53], [7.416, 8.928, 23.156], [0.415, -0.102, 21.77], [7.414, 2.427, 21.574], [4.56, 4.406, 16.153], [5.667, 7.633, 23.526], [5.664, 10.073, 23.58], [1.237, 3.451, 17.615], [3.913, 2.426, 21.573], [2.262, 5.255, 18.219], [3.915, 8.927, 23.156], [9.245, 8.927, 18.781], [7.412, 3.677, 23.158], [0.426, 2.436, 19.301], [6.457, 8.826, 17.596], [5.66, 1.591, 19.764], [3.915, -0.101, 21.766], [9.325, 1.256, 20.008], [9.163, 6.263, 22.056], [0.418, 7.678, 21.57], [3.59, 9.723, 18.263], [0.843, 0.481, 18.152], [0.415, 8.925, 23.157], [2.323, 1.102, 19.943], [3.916, 5.15, 21.769], [3.788, 6.734, 17.91], [5.61, 9.226, 19.831], [2.164, 6.263, 22.054], [1.825, 9.007, 19.638], [10.0, 6.164, 13.812], [7.492, 6.524, 17.938], [9.165, 7.632, 23.527], [9.164, 10.074, 23.585], [9.347, 0.007, 17.313], [0.459, 8.888, 16.39], [10.792, 6.253, 18.072], [0.416, 2.425, 21.576], [6.937, 8.135, 15.662], [10.719, 7.705, 19.485], [3.765, 2.705, 19.55], [9.588, 4.646, 16.306], [5.666, 1.014, 22.055], [3.916, 7.676, 21.571], [2.164, 4.823, 23.581], [5.664, 4.823, 23.583], [3.803, 6.023, 14.976], [2.165, 1.013, 22.058], [9.166, 2.382, 23.531], [7.562, 0.534, 18.334], [5.649, 6.596, 16.025], [9.161, 4.823, 23.584], [7.413, 5.149, 21.768], [2.156, 6.525, 19.889], [7.418, 7.678, 21.57], [2.164, 7.631, 23.525], [7.417, -0.099, 21.768], [2.166, 10.072, 23.583], [3.903, 7.957, 19.475], [0.414, 3.677, 23.16], [7.074, 4.009, 18.287], [5.639, 6.628, 19.754], [9.044, 6.591, 19.967], [9.167, 1.014, 22.059], [0.412, 5.149, 21.77], [5.268, 9.886, 15.364], [9.432, 2.073, 17.517], [3.728, 10.472, 10.607], [10.248, 4.527, 12.537], [0.242, 2.914, 15.971], [8.882, 8.643, 12.992], [9.397, 3.775, 19.522], [10.586, 6.66, 15.826], [4.196, 4.372, 18.68], [4.093, 2.49, 16.083], [5.556, 5.491, 13.49], [8.686, 7.449, 15.743], [4.981, 2.004, 14.301], [6.6, 0.961, 14.986], [2.912, 5.668, 13.212], [2.021, 2.372, 13.183], [3.676, 1.642, 17.848], [8.904, 5.122, 18.149], [3.705, 3.336, 12.334], [7.516, 2.283, 13.717], [7.982, 10.212, 15.686], [5.713, 3.484, 12.93]]}, "run_times": ["melt and quench of 2 cells with the learned potential PET-MAD, 64 runs (166 atoms): 2,500 to 6,075 s each on 4 vCPUs (AMD EPYC, Intel Xeon).", "r²SCAN relaxation, 127 runs (166 atoms): 131 to 1,155 s each on 16 vCPUs (AMD EPYC, Intel Xeon).", "HSE06 single point, 4 runs (166 atoms): 437 to 1,219 s each on 16 vCPUs (AMD EPYC, Intel Xeon)."]}